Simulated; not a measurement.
{"formula": "BaMg2In4Ga", "space_group": "R-3m", "property": "orbital make-up of the electronic states", "method": {"name": "r²SCAN, with Löwdin's projections of the states", "program": "our DFT code", "known_error": "In our tests on 61 crystals, our DFT code and VASP agreed within 0.05 eV on a centre and 1 point on a share nine times in ten, but another choice of orbitals often changes a share by 10 to 60% of itself, and typically moves a centre by 0.1 eV, or by 0.3 for an early metal's d and 0.7 for a metal's p."}, "notes": ["Our DFT code projects the states on free atoms' orbitals, made orthogonal by Löwdin's method, and our own script averages over energy, so counts and shares are approximate.", "A shell's centre is the mean energy of the middle 80% of its filled states, over all its element's atoms, and its marks are the means around their 10% and 90% points. Its count includes its share of the bonds, so a formally empty shell has one too.", "Energies are from the Fermi level, and states are counted down to −17 eV. A shell may have gaps between its marks, so its centre is a mean and needn't be a level. Weight in a distant band can pull a mark far out, and the centre too.", "Densities of states are of both spins, and are converged to about 5%, except beside narrow peaks and in dips. Those at the Fermi level are averaged over about 0.1 eV, so beside a steep edge they take in its tail.", "The rest of the states lies in shells that aren't named, such as most elements' outer s, or in no orbital, as between the atoms. Most metals' empty p shells aren't projected on, so their neighbours' counts and shares take in part of that weight.", "The empty d shell of Ba is projected on for the shares, and not for the counts.", "The d shell of Ba is wide enough to take in part of the neighbours' states, so its weight at the Fermi level can be too high.", "These states are calculated without spin–orbit coupling, which would split Ba 5p and In 5p."], "structure": {"cell": {"a": 5.091, "c": 29.379}, "sites": [["Ba", "3a", 0, 0, 0], ["Mg", "6c", 0, 0, 0.2353], ["In", "6c", 0, 0, 0.1301], ["In", "6c", 0, 0, 0.4053], ["Ga", "3b", 0, 0, 0.5]], "relaxed_in": "r²SCAN", "starting_structure": "a calculated one from the Alexandria database"}, "values": {"filled_shells": {"Ba 5p": {"electrons_per_atom": 6.0, "centre_eV": -14.01, "lower_mark_eV": -14.1, "upper_mark_eV": -13.9}, "In 5s": {"electrons_per_atom": 1.4, "centre_eV": -4.95, "lower_mark_eV": -8.1, "upper_mark_eV": -1.5}, "In 5p": {"electrons_per_atom": 2.4, "centre_eV": -2.54, "lower_mark_eV": -7.1, "upper_mark_eV": -0.5}, "Ga 4s": {"electrons_per_atom": 1.3, "centre_eV": -5.62, "lower_mark_eV": -9.2, "upper_mark_eV": -1.5}, "Ga 4p": {"electrons_per_atom": 2.0, "centre_eV": -4.05, "lower_mark_eV": -7.4, "upper_mark_eV": -0.9}}, "states_at_the_fermi_level_per_eV_per_atom": 0.44, "mean_states_per_eV_per_atom_in_ranges_from_the_fermi_level": {"−1.5 to 0 eV": 0.46, "−0.3 to 0 eV": 0.45, "0 to 0.3 eV": 0.37, "0 to 1.5 eV": 0.45}, "shares_at_the_fermi_level_percent": {"In 5p": 45, "Ba 5d": 17, "In 5s": 13, "Ga 4p": 10, "Ga 4s": 3, "the rest": 12}, "states_at_the_fermi_level_per_eV_per_atom_of_its_element": {"Ba 5d": 0.61, "In 5s": 0.11, "In 5p": 0.39, "Ga 4s": 0.11, "Ga 4p": 0.34}}, "ground_state": {"method": "r²SCAN", "program": "our DFT code", "energy_above_hull_meV_per_atom": 144, "magnetic_order": "none"}, "notes_on_the_results": {"notes": ["Within 1.5 eV of the Fermi level the density of states, per eV and atom and averaged over about 0.1 eV, is highest (0.67) at −1.20 eV. It stays above half of that from −2.23 to −0.63 eV, which reaches beyond those 1.5 eV. Within 1.5 eV of the Fermi level it is lowest (0.21) at +0.35 eV."]}, "run_times": {"this_property": ["Our DFT code, r²SCAN single point with density of states, 2 runs (8 atoms, 8×8×8 k-mesh, 15×15×15 k-mesh for the density of states): 15 to 47 s each on 16 vCPUs.", "Of these, the runs added for the analysis of the shells (methods run: r²SCAN) used 4.0 vCPU-minutes.", "Of these, the runs added for the analysis of the Fermi level (methods run: r²SCAN) used 13 vCPU-minutes.", "A calculation may also rest on runs that weren't added for it."]}}